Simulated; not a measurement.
{"formula": "MnGa", "space_group": "P4/mmm", "property": "relaxed structure and formation energy", "method": {"name": "r²SCAN", "program": "dft", "known_error": "On magnetic metals in our tests, it missed measured formation enthalpies by 0.08 eV per atom and volumes by 2% on average."}, "notes": ["A learned potential took the relaxation's first steps, and DFT finished it. No distortion of lower symmetry was looked for, except any that an order of spins or orbitals brings, so the crystal may be unstable against one.", "The hull is built from a list of measured and predicted phases of these elements, in the same method. Most of those were relaxed by a learned potential and then loosely by DFT, which in a few left the potential's cell as it was.", "In our tests the cohesive energies of 22 transition metals missed by 0.4 eV per atom on average, and a compound carries its elements' errors in proportion.", "The states at the Fermi level are averaged over about 0.1 eV.", "The formation energy is relative to antiferromagnetic δ-Mn (lower in r²SCAN than its usual form) and α-Ga.", "r²SCAN can give a metal moments that are too large, or that the real one lacks, and can choose the wrong order.", "r²SCAN's large moments on Mn made several metals' volumes over 5% too large in our tests."], "caution": "Some of these results are doubtful; see the notes after them.", "structure": {"cell": {"a": 2.78, "c": 3.654}, "sites": [["Mn", "1a", 0, 0, 0], ["Ga", "1d", 0.5, 0.5, 0.5]], "relaxed_in": "r²SCAN", "before_relaxation": {"source": "a calculated one from the Materials Project", "space_group": "P4/mmm", "cell": {"a": 2.684, "c": 3.748}, "sites": [["Mn", "1a", 0, 0, 0], ["Ga", "1d", 0.5, 0.5, 0.5]]}}, "values": {"formation_energy_eV_per_atom": -0.236, "energy_above_hull_meV_per_atom": 0, "cohesive_energy_eV_per_atom": 3.27, "band_gap_eV": 0.0, "states_at_fermi_level_per_eV_per_atom": 0.33, "unenhanced_sommerfeld_coefficient_mJ_per_K2_per_mol_of_atoms": 0.78, "density_g_per_cm3": 7.33, "volume_Å3_per_atom": 14.12, "magnetic_order": "antiferromagnetic", "kind_of_order_is_decided_in_this_method": true, "net_moment_μB_per_formula_unit": 0.0, "dimensions_of_bonding": 3, "is_polar": false, "nearest_neighbours_Å": {"Mn–Ga": 2.68}, "neighbours": {"Mn": "8 Ga at 2.68 Å and 4 Mn at 2.78 Å [cuboctahedron]", "Ga": "8 Mn at 2.68 Å and 4 Ga at 2.78 Å [cuboctahedron]"}, "lowest_mixture_of_other_formulas": [{"formula": "Mn6Ga5", "space_group": "P6_3/mmc", "share_of_atoms": 0.786, "formation_energy_eV_per_atom": -0.187, "structure_is_by_analogy": true}, {"formula": "MnGa2", "space_group": "P4/mmm", "share_of_atoms": 0.214, "formation_energy_eV_per_atom": -0.163, "structure_is_from": "Alexandria"}], "energy_above_that_mixture_meV_per_atom": -54}, "measured": ["The measured magnetic order is ferromagnetic (quoted by Kota and Sakuma, arXiv:1307.5961, 2013).", "A real order can be non-collinear, or repeat over a longer distance than any of the few arrangements that are calculated."], "notes_on_the_results": {"notes": ["Learned potentials relaxed some other structures of this formula and put them higher, and DFT didn't calculate them. The nearest are in space groups R-3m, Pm-3m and P-6m2, and are estimated to lie about 60, 75 and 95 meV per atom higher.", "The relaxed crystal is itself among the listed phases, one from the Materials Project, and the Materials Project or the COD lists a sample in its space group.", "Against the structure on which the magnetic orders were first compared, the lowest one's relaxation strains the crystal by up to 3.6%."]}, "run_times": {"relaxation_and_ground_state": ["r²SCAN single point, 13 runs: from 4 s (2 atoms, 360 k-points, spin-polarised) to 18 s (8 atoms, 676 k-points, spin-polarised, light settings) on 4 vCPUs, summing to 2.1 min.", "r²SCAN single point, 2 runs (8 atoms, spin-polarised, light settings): 7 s (686 k-points) and 30 s (700 k-points) on 16 vCPUs.", "r²SCAN relaxation, 4 runs (spin-polarised): from 36 s (4 atoms, 600 k-points, 7 steps) to 56 s (4 atoms, 800 k-points, 11 steps) on 4 vCPUs (AMD EPYC), summing to 2.9 min.", "r²SCAN relaxation, 2 runs (spin-polarised): 23 s (4 atoms, 3,888 k-points, 5 steps) and 29 s (2 atoms, 7,776 k-points, 6 steps) on 16 vCPUs (AMD EPYC).", "r²SCAN single point with band energies (4 atoms, 3,888 k-points, bands at 333 k-points, spin-polarised): 22 s on 16 vCPUs (AMD EPYC).", "Together these used 50 vCPU-minutes."]}}